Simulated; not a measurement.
{"step": "Ta(NH2)I4* → TaI4* + NH2*", "face": "ε-TaN(10-11)", "about": "Part of a network of reactions for the thermal atomic layer deposition of TaN on itself. The slab was cut from the crystal at rev-vdW-DF2's lattice (a = 5.210, c = 2.913 Å), and is 9.2 Å thick, with its lowest 58% of atoms held and N outermost. In rev-vdW-DF2 it had the lowest surface energy of 12 endings with the film's own formula, of 4 low-index faces that aren't polar, each in its smallest cell. In rev-vdW-DF2's tests of this slab with Cl, CO and an adatom, a finer k-mesh than the energies' moved an energy of adsorption by up to 0.02 eV (0.7%), a wider cell (where the site was the same) by 0.006 eV (0.3%), and more held layers by 0.03 eV (1.1%), where the percentages are of those energies' mean size. Vibrations are taken on a rigid slab, so by the reduced mass the stretch of a bond to one of its N, other than H's, can be a quarter or more too low. The film is taken to be this form of the crystal, though it may grow in another, or be amorphous.", "method": "Plane-wave PAW DFT in our DFT code. rev-vdW-DF2 made the structures and vibrations, from starts that learned potentials proposed, and r²SCAN+rVV10, optB88-vdW and RPBE are single points on those structures. optB88-vdW is close kin to rev-vdW-DF2, so their agreement shows little, and RPBE has no dispersion, so it binds large fragments too weakly. A star marks what is adsorbed. Each fragment is alone in its cell on a clean face, where a film that grows is crowded and rough. Energies are electronic, with no zero-point energy unless they say so. The slab is Ta48N48, with its lowest 56 atoms held, in a cell of 1.12 nm² by 27.5 Å, with a dipole correction. Its k-mesh is 2×2 shifted for structures and 3×3 shifted for energies, which are extrapolated from a Gaussian smearing of 0.2 eV. Each energy had a search for lower electronic states. rev-vdW-DF2's also tested for a magnet, and the other methods have spin only where it found one. Wavenumbers are with the slab held still, so by the reduced mass the stretch of a bond to one of its atoms is too low, by up to about half where that atom is much the lighter. Reactants and products are each at their lowest found, and apart, from runs that aren't among those timed here. Atoms count as bonded within 1.22 times the sum of their covalent radii plus 0.1 Å, and hollows of different stacking aren't told apart.", "search": "The learned potential PET-MAD began 18 scans and 40 guesses with the bonds half made, and refined the lowest, which it also tried at 24 other places. Another learned potential climbed from 32 copies of the lowest tops. A second search began from a low pose of Ta(NH2)I4* that DFT had relaxed, and DFT also tried pulling that apart. DFT tried 4 of the lowest paths, and a lower one may exist. Moves between sites and conformers are taken to be faster than the step. One calculator jumped between all these structures, which is the likely cause of any warning on its trajectory's energy.", "known_errors": ["Against 15 barriers of small molecules on Ru, Rh, Ir and NiAl, derived from measurements (three are those of functionals that match molecular beams, one of them RPBE), the mean absolute error was 0.41 eV (46% of the mean size) in rev-vdW-DF2, 0.50 (55%) in r²SCAN+rVV10, 0.35 (39%) in optB88-vdW and 0.16 (18%) in RPBE. On average rev-vdW-DF2 put the 7 from the gas 0.56 eV (77%) too low, the 5 splittings on the surface 0.29 eV (31%) too low and the 3 recombinations 0.28 eV (22%) too high. In rev-vdW-DF2, 29 differences between them of over 0.2 eV (0.87 on average) were 58% off, and 86% had the right sign. So rev-vdW-DF2 missed our pass mark (0.2 eV and 25%, with differences under 50% off and 85% right in sign). RPBE met it. Trends between faces are barely tested. No measured case had a halogen, a precursor or a large ligand, or was on Mo or a silicide.", "In all 26 whole reactions that were checked against tabulated enthalpies (of metal halides, carbonyls and RuO₄), all four methods put the way from the gaseous precursor to the film too far uphill, by a mean 1.6 to 1.9 eV a molecule (47% to 57% of the mean size). Their spread doesn't show this error, and how it's shared among the steps is unknown.", "A random 162 steps were searched again on PET-MAD alone, about three times as hard and from another seed. In rev-vdW-DF2 its top was over 0.1 eV lower (about 14% of a typical barrier) in 24, and that much higher in 11. Only 10 of the lower ones were converged saddles that lead to the products, and those were at most 0.5 eV lower.", "As a test of the program alone, VASP made r²SCAN+rVV10 single points on the same structures for 1099 steps of smaller fragments without spin. Its barriers differed from our DFT code's by a mean 0.004 eV (0.6% of their mean size), and by at most 0.03."], "outcome": "On the lowest proposed path DFT couldn't converge this step's saddle, so the barrier is only an estimate, which may be too high or too low. The top is no stationary point: DFT relaxed it with its reacting coordinates held where PET-MAD's path was highest, and with springs on any other bond within the adsorbate that was about to part. ", "reaction_energy_eV": {"rev-vdW-DF2": -0.52, "r²SCAN+rVV10": -0.55, "optB88-vdW": -0.53, "RPBE": -0.57, "range": "0.05 eV, 9% of their mean size (0.03 eV without RPBE)", "signs": "agree"}, "in_rev-vdW-DF2": {"apart": {"Ta(NH2)I4*": "Ta to 1 N and 3 Ta; I to 2 Ta (×2); I to 1 Ta; N to 1 Ta", "TaI4*": "Ta to 1 N and 3 Ta; I to 2 Ta (×2); I to 1 Ta", "NH2*": "N to 2 Ta"}, "at_the_top": {"bonds_to_the_slab_Å": {"Ta1–N(s)": [2.01], "Ta1–Ta(s)": [2.74, 2.87, 3.61], "I2–Ta(s)": [3.12, 3.12], "I4–Ta(s)": [2.81, 3.29], "I5–Ta(s)": [2.96], "N6–Ta(s)": [2.16]}, "own_bonds_Å": {"Ta1–I2": 2.92, "Ta1–I3": 2.75, "Ta1–I4": 3.19, "Ta1–I5": 3.0, "N6–H8": 1.03}, "bader_charge_e": -1.03, "bader_charges_e": {"Ta1": 1.32, "I2": -0.46, "I3": -0.5, "I4": -0.44, "I5": -0.46, "N6": -1.22, "H7": 0.36, "H8": 0.36}, "work_function_eV": {"clean": 4.28, "with_it": 4.9}, "d_band_centre_of_the_bonded_atoms_when_clean_eV": 0.89, "largest_move_of_a_slab_atom_Å": 0.15, "wavenumbers_cm-1": "198i 25 32 39 46 59 64 69 78 88 100 101 115 130 142 198 227 441 562 651 728 1496 3344 3442", "structure_Å": "Ta1 0.00 0.00 1.54; I2 -2.36 -1.70 1.77; I3 -0.26 0.67 4.19; I4 2.71 1.66 1.82; I5 2.13 -2.04 2.09; N6 -2.34 1.62 1.18; H7 -1.70 2.24 1.68; H8 -3.13 1.40 1.79; Ta(s) -0.40 -2.26 -1.24; Ta(s) 1.47 0.28 -0.91; Ta(s) -1.80 0.37 -0.50; N(s) -0.03 1.38 0.08; Ta(s) -3.96 -2.31 -0.84; Ta(s) 3.67 2.92 -0.50; Ta(s) 3.61 -2.27 -0.47"}}, "run_times": ["a search for a fragment's poses with the learned potential PET-MAD (104 atoms): 830 s on 16 vCPUs (Intel Xeon).", "a search for a step's saddles with the learned potential PET-MAD, 2 runs (104 atoms): 1,423 to 3,034 s each on 16 vCPUs (AMD EPYC, Intel Xeon).", "rev-vdW-DF2 search for a saddle and its ends in our DFT code, with the learned potential PET-MAD choosing the steps, 4 runs (104 atoms): 1,415 to 23,120 s each on 16 vCPUs (AMD EPYC, Intel Xeon).", "rev-vdW-DF2 relaxation of a slab in our DFT code (96 atoms): 72 s on 16 vCPUs (AMD EPYC).", "rev-vdW-DF2 single point on a slab in our DFT code, with a search for lower electronic states, 3 runs (96 to 104 atoms): 88 to 1,217 s each on 16 vCPUs (AMD EPYC, Intel Xeon).", "r²SCAN+rVV10 single point on a slab in our DFT code, with a search for lower electronic states, 2 runs (96 to 104 atoms): 280 to 1,034 s each on 16 vCPUs (AMD EPYC, Intel Xeon).", "optB88-vdW single point on a slab in our DFT code, with a search for lower electronic states, 2 runs (96 to 104 atoms): 127 to 187 s each on 16 vCPUs (Intel Xeon).", "RPBE single point on a slab in our DFT code, with a search for lower electronic states, 2 runs (96 to 104 atoms): 103 to 200 s each on 16 vCPUs (Intel Xeon).", "searches for saddles and their ends with a learned potential, and not DFT (104 atoms): 39 s on one shared H100.", "rev-vdW-DF2 force constants of an adsorbate by finite differences in our DFT code, 2 runs (104 atoms): 1,245 to 1,754 s each on 16 vCPUs (Intel Xeon)."]}